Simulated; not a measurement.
{"formula": "PdZn4", "space_group": "Cmmm", "property": "plasma frequency and Fermi velocity", "method": {"name": "r²SCAN", "program": "The DFT code and BoltzTraP2 26.3.1", "known_error": "In our tests on 28 metals, its plasma frequencies missed the measured ones by 13% in the median and were mostly too high, most of all in the magnets Fe and FeSn, at 1.7 and 2.6 times the measured."}, "notes": ["BoltzTraP2 interpolated the bands from 480 irreducible k-points. The sums over the Fermi surface are at 300 K, without spin–orbit coupling. The plasma frequency is Drude's, unscreened. All electrons are taken to have one mean free path λ, which isn't calculated. Correlations that make electrons heavier are left out."], "values": {"plasma_frequency_eV": 7.79, "rms_fermi_velocity_1e5_m_per_s": 11.7, "resistivity_times_mean_free_path_1e-16_ohm_m2": 9.99, "lowest_plasma_frequency_eV": 7.29, "highest_plasma_frequency_eV": 8.68, "resistivity_times_mean_free_path_along_best_axis_1e-16_ohm_m2": 8.27, "resistivity_times_mean_free_path_along_worst_axis_1e-16_ohm_m2": 11.3}, "structure": {"cell": {"a": 3.966, "b": 13.104, "c": 2.739}, "sites": [["Pd", "2a", 0, 0, 0], ["Zn", "4i", 0, 0.1943, 0], ["Zn", "4j", 0, 0.398, 0.5]], "relaxed_in": "r²SCAN", "starting_structure": "a calculated one from the Alexandria database"}, "ground_state": {"method": "r²SCAN", "program": "dft", "energy_above_hull_meV_per_atom": 105, "magnetic_order": "none"}, "notes_on_the_results": {"notes": ["The plasma frequency is 8.68 eV along a, 7.32 along c and 7.29 along b, with a root mean square of 7.79. On their own k-mesh, these sums have 0.24 states per eV and atom at the Fermi level.", "The resistivity times λ is 8.27 × 10⁻¹⁶ Ω m² along a, 11.0 along b and 11.3 along c, with a harmonic mean of 9.99."]}, "run_times": {"this_property": ["r²SCAN single point with band energies, 3 runs (5 atoms, 560 k-points): from 16 s (bands at 175 k-points) to 22 s (bands at 320 k-points) on 4 vCPUs (Intel Xeon), summing to 58 s.", "BoltzTraP2, band interpolation and Boltzmann transport, 2 runs (5 atoms, 3 bands): 9 s (175 irreducible k-points) and 10 s (480 irreducible k-points) on 4 vCPUs (AMD EPYC).", "Together these used 5.1 vCPU-minutes."]}}